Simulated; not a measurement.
{"formula": "ZrOSCl6", "space_group": "P2_1/c", "property": "orbital make-up of the electronic states", "method": {"name": "r²SCAN+rVV10, with Löwdin's projections of the states", "program": "our DFT code", "known_error": "In our tests on 61 crystals, our DFT code and VASP agreed within 0.05 eV on a centre and 1 point on a share nine times in ten, but another choice of orbitals often changes a share by 10 to 60% of itself, and typically moves a centre by 0.1 eV, or by 0.3 for an early metal's d and 0.7 for a metal's p."}, "notes": ["Our DFT code projects the states on free atoms' orbitals, made orthogonal by Löwdin's method, and our own script averages over energy, so counts and shares are approximate.", "A shell's centre is the mean energy of the middle 80% of its filled states, over all its element's atoms, and its marks are the means around their 10% and 90% points. Its count includes its share of the bonds, so a formally empty shell has one too.", "What a shell has below the lowest energy that is counted, as in the 2s bands of N, O and F, is left out, so its count can be short.", "Energies are from the valence-band top, and states are counted down to −12 eV. A shell may have gaps between its marks, so its centre is a mean and needn't be a level. Weight in a distant band can pull a mark far out, and the centre too.", "The shares of the highest filled and the lowest empty state are means over any states that are degenerate with them. Those within 0.3 eV can differ, since a flatter band nearby can outweigh that state.", "The rest of the states lies in shells that aren't named, such as most elements' outer s, or in no orbital, as between the atoms. Most metals' empty p shells aren't projected on, so their neighbours' counts and shares take in part of that weight.", "The remaining notes are on the crystal's structure and ground state.", "A real form can lie above another if it is made at high pressure or temperature. DFT can also misrank two forms, as r²SCAN puts rutile above anatase, and hcp Co above bcc.", "Another structure of this formula may hold other molecules, as an isomer does, and then isn't a form of the same compound.", "In a crystal of molecules, the gap in r²SCAN+rVV10 was typically 35 to 45% narrower than by G₀W₀ in our tests."], "caution": "The crystal's structure or ground state is in some doubt; see the notes after the results.", "structure": {"cell": {"a": 7.037, "b": 23.563, "c": 6.645, "beta": 115.11}, "sites": [["Zr", "4e", 0.1588, 0.0703, 0.0027], ["O", "4e", 0.1727, 0.5952, 0.7372], ["S", "4e", 0.3394, 0.6297, 0.9042], ["Cl", "4e", 0.0396, 0.5243, 0.2874], ["Cl", "4e", 0.1769, 0.1575, 0.1892], ["Cl", "4e", 0.2236, 0.6561, 0.1254], ["Cl", "4e", 0.2752, 0.1033, 0.7386], ["Cl", "4e", 0.3314, 0.7067, 0.753], ["Cl", "4e", 0.477, 0.0299, 0.256]], "relaxed_in": "r²SCAN+rVV10", "starting_structure": "a measured one from the Crystallography Open Database"}, "values": {"filled_shells": {"Zr 4d": {"electrons_per_atom": 2.0, "centre_eV": -2.12, "lower_mark_eV": -3.8, "upper_mark_eV": -1.0}, "O 2p": {"electrons_per_atom": 4.7, "centre_eV": -4.21, "lower_mark_eV": -7.6, "upper_mark_eV": -1.2}, "S 3p": {"electrons_per_atom": 2.3, "centre_eV": -5.5, "lower_mark_eV": -6.7, "upper_mark_eV": -1.4}, "Cl 3p": {"electrons_per_atom": 5.3, "centre_eV": -1.49, "lower_mark_eV": -3.4, "upper_mark_eV": -0.3}}, "shares_within_0.3_eV_of_the_valence_band_top_percent": {"Cl 3p": 94, "O 2p": 2, "S 3p": 2, "Zr 4d": 1, "the rest": 2}, "shares_within_0.3_eV_of_the_conduction_band_bottom_percent": {"Cl 3p": 33, "S 3p": 29, "Zr 4d": 24, "O 2p": 4, "the rest": 10}, "shares_of_the_highest_filled_state_percent": {"Cl 3p": 98, "Zr 4d": 1, "the rest": 1}, "shares_of_the_lowest_empty_state_percent": {"Cl 3p": 36, "S 3p": 29, "Zr 4d": 20, "O 2p": 4, "the rest": 12}}, "ground_state": {"method": "r²SCAN+rVV10", "program": "our DFT code", "energy_above_hull_meV_per_atom": 14, "magnetic_order": "none"}, "notes_on_the_results": {"notes": ["The remaining notes are on the crystal's structure and ground state.", "The crystal's relaxation moved far from the starting structure.", "Its cell's b ends 9% longer than in the measured structure from which it began, which is beyond the usual error.", "The crystal lies 14 meV per atom above another structure of this formula, one from the Materials Project in space group P2_1/c too but with its atoms arranged differently."]}, "run_times": {"this_property": ["Our DFT code, r²SCAN+rVV10 single point with density of states (36 atoms, 48 k-points, 243-point k-mesh for the density of states): 2.6 min on 16 vCPUs (AMD EPYC)."]}}